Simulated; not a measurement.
{"formula": "Y3IrPt2In3", "space_group": "P-62m", "property": "optical response and colour of a metal", "method": {"name": "r²SCAN", "program": "dft", "known_error": "In our tests on 21 metals, its reflectance near 633 nm missed the measured one by 4 percentage points in the median, but by 19 to 28 in copper, TiN and AuAl₂, and in an earlier test by 38 in VN."}, "notes": ["The spectrum is that of independent particles, without local fields or spin–orbit coupling. The free electrons' damping isn't calculated, but taken as 0.1 eV. The transitions between bands are smeared by 0.1 eV, and their lifetimes, which would smooth peaks and dips, are left out.", "A reflectance is a flat surface's at normal incidence, and the colour is that of its mirror reflection in daylight. They and ε are means over polarisations. The film is free-standing and has that mean ε, and the sunlight is AM1.5G. The sphere is far smaller than the wavelength, and a value for a range is a mean over photon energy. The dip is the lowest clear local minimum from 390 to 750 nm, and its place is only rough.", "The lowest plasmon is taken as the first energy at which ε₁ rises through zero with an ε₂ under 2, or under 5 if that zero is sharp. The strongest peak of energy loss can lie far higher. Over 8 eV ε₁ often grazes zero, so the plasmon can be many eV wide, and another zero could have counted. Its energy hasn't been tested against measurement."], "values": {"unscreened_plasma_energy_of_free_electrons_eV": 3.88, "least_unscreened_plasma_energy_over_polarisations_eV": 3.56, "polarisation_of_plasmon_and_onset": "along c", "lowest_plasmon_eV": 12.98, "interband_onset_eV": null, "reflectance_percent": {"450 nm": 49, "550 nm": 43, "633 nm": 46, "650 nm": 45}, "permittivity_at_633_nm": {"ε1": 2.9, "ε2": 14}, "dip_in_reflectance": {"wavelength_nm": 520, "reflectance_percent": 43}, "interband_ε2": {"0.5 eV": 61, "0.75 eV": 39, "1 eV": 30, "1.25 eV": 20, "1.5 eV": 15, "2 eV": 14, "3 eV": 12, "5 eV": 9.2}, "colour_CIELAB": {"L*": 73, "a*": 4, "b*": -5, "C*": 6}, "sunlight_absorbed_by_an_opaque_piece_percent": 45, "daylight_through_a_10_nm_film_percent": 32, "width_of_hyperbolic_range_eV": 0.0, "absorption_of_a_small_sphere_in_water_um2_per_um3": {"400 to 700 nm": 16, "700 to 1350 nm": 7.9}, "mean_interband_ε2_from_800_to_2500_nm": 30}, "structure": {"cell": {"a": 7.558, "c": 3.931}, "sites": [["Y", "3f", 0.4034, 0, 0], ["Ir", "1a", 0, 0, 0], ["Pt", "2d", "1/3", "2/3", 0.5], ["In", "3g", 0.745, 0, 0.5]], "relaxed_in": "r²SCAN", "starting_structure": "a calculated one from the Open Quantum Materials Database"}, "ground_state": {"method": "r²SCAN", "program": "dft", "energy_above_hull_meV_per_atom": 0, "magnetic_order": "none"}, "notes_on_the_results": {"notes": ["The free electrons' plasma energy is 3.88 eV (3.6 across c and 4.4 along c). The plasmon is given for light polarised along c, where the crystal conducts best. That polarisation's ε₁ first rises through zero at 1.56 eV, but with an ε₂ of 9.3 that is too damped to count as a plasmon. The lowest zero that is sharp, or has little loss, is the plasmon at 12.98 eV.", "Up to 8 eV, the mean ε₂ of the transitions between bands has a local peak of 16 at 2.6 eV. For light polarised along c, the ε₂ of the transitions between bands is already over 1 at 0.3 eV, the lowest energy that is looked at, so no onset is given. A clear window, in which it stays under 1 just above the plasmon, is looked for only where the plasmon lies under 5 eV.", "At 633 nm, depending on the polarisation, it reflects 47% across c and 43% along c, a contrast of 4 points.", "The absorption of a small sphere of it in water has no strong, clear peak between 0.5 and 5 eV, but rises to 56 μm² per μm³ by 5 eV. The sphere's plasmon needs ε₁ near −3.5 and a small ε₂.", "From 1.56 eV to 1.87 eV, ε₁ is negative for one polarisation and positive for another, and that is the widest of several such stretches. But to count as hyperbolic it has to be larger in size than ε₂ in both, and no such range is 0.05 eV wide. Within that stretch it comes nearest at 1.66 eV, where ε is −3.7 + 15i across c and 2.4 + 9.9i along c."]}, "run_times": {"this_property": ["r²SCAN single point with independent-particle optics (9 atoms, 396 k-points, 151 bands, k·p interpolation between the k-points): 1.8 min on 4 vCPUs (AMD EPYC)."]}}